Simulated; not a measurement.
{"formula": "Pb3Ge5Br16", "space_group": "Cm", "property": "relaxed structure and formation energy", "method": {"name": "r²SCAN+rVV10", "program": "dft", "known_error": "On layered crystals in our tests, it missed measured formation enthalpies by 0.08 eV per atom and volumes by 1.9% on average. Its competing phases and elements may have used any of our builds. Put on one zero, their energies agreed within 0.13 meV per atom in nine of ten, but about one magnetic run in fifty ended in another state."}, "notes": ["The values with spin–orbit coupling rest on a further run, with no atom moved. All the others leave it out. In our tests on four compounds of Pb, formation energies lay 0.12 eV per atom below measured enthalpies on average without the coupling, and 0.03 below with it.", "The hull is built from a list of measured and predicted phases of these elements, in the same method. Most of those were relaxed by a learned potential and then loosely by DFT, which in a few left the potential's cell as it was.", "Without spin–orbit coupling, which lowers free atoms of Tl, Pb, Bi and Po, the cohesive energy is too high.", "A label such as Pb1 counts that element's sites, in the structure's order.", "The formation energy is relative to fcc Pb, diamond Ge and solid Br₂.", "Our list of phases has no other structure of this formula, so none was compared.", "Without spin–orbit coupling, the gap in r²SCAN+rVV10 of a halide of Tl or Pb is typically about 10% too narrow.", "With spin–orbit coupling a gap in r²SCAN+rVV10 is usually too narrow, so it needn't be nearer the real one than the gap without."], "values": {"formation_energy_eV_per_atom": -0.709, "energy_above_hull_meV_per_atom": 38, "cohesive_energy_eV_per_atom": 2.93, "band_gap_eV": 2.74, "gap_is_direct": true, "least_direct_gap_eV": 2.74, "density_g_per_cm3": 4.76, "volume_Å3_per_atom": 32.88, "magnetic_order": "none", "formation_energy_with_spin_orbit_eV_per_atom": -0.673, "band_gap_with_spin_orbit_eV": 2.4, "least_direct_gap_with_spin_orbit_eV": 2.4, "dimensions_of_bonding": 2, "is_polar": true, "nearest_neighbours_Å": {"Ge–Br": 2.59, "Pb–Br": 2.91}, "neighbours": {"Pb1 and Pb2": "6 Br at 2.91 to 3.17 Å [PbBr₆ octahedron, angles 83 to 98°]", "Ge1, Ge2 and Ge3": "6 Br (3 at 2.59 to 2.65 and 3 at 3.11 to 3.16 Å)", "Ge4": "6 Br at 2.59 to 3.12 Å [GeBr₆ octahedron, uneven bonds, angles 86 to 94°]", "Br1 and Br5": "2 Pb at 2.92 to 2.93 Å and 1 Ge at 3.11 Å", "Br2 and Br8": "2 Ge at 2.76 to 2.93 Å and 1 Pb at 2.91 to 3.17 Å", "Br3 and Br6": "1 Ge at 2.63 to 2.65 Å and 2 Pb at 3.11 to 3.14 Å", "Br4": "3 Ge (2 at 2.69 and 1 at 3.13 Å, the nearest two 94° apart)", "Br7": "3 Ge (1 at 2.59 and 2 at 3.02 Å)", "Br9 and Br10": "2 Ge (1 at 2.59 and 1 at 3.12 to 3.16 Å) and 1 Pb at 2.99 to 3.04 Å", "Br11 and Br12": "2 Ge (1 at 2.59 to 2.60 and 1 at 3.14 to 3.15 Å) and 1 Pb at 3.02 to 3.08 Å"}, "shortest_distances_of_other_pairs_Å": {"Ge–Ge": 3.94}, "lowest_mixture_of_other_formulas": [{"formula": "GeBr2", "space_group": "P2_1/c", "share_of_atoms": 0.625, "formation_energy_eV_per_atom": -0.563, "structure_is_from": "the Materials Project"}, {"formula": "PbBr2", "space_group": "Pnma", "share_of_atoms": 0.375, "formation_energy_eV_per_atom": -1.055, "structure_is_from": "the Materials Project"}], "energy_above_that_mixture_meV_per_atom": 38}, "structure": {"cell": {"a": 14.688, "b": 8.238, "c": 13.041, "beta": 89.84}, "sites": [["Pb", "2a", 0, 0, 0], ["Pb", "4b", 0.076, 0.2478, 0.4903], ["Ge", "2a", 0.3329, 0, 0.5199], ["Ge", "2a", 0.5154, 0, 0.7679], ["Ge", "2a", 0.81, 0, 0.26], ["Ge", "4b", 0.2624, 0.2392, 0.003], ["Br", "2a", 0.0061, 0, 0.3498], ["Br", "2a", 0.1853, 0, 0.1236], ["Br", "2a", 0.1812, 0, 0.6299], ["Br", "2a", 0.3276, 0, 0.8826], ["Br", "2a", 0.493, 0, 0.3636], ["Br", "2a", 0.6559, 0, 0.6426], ["Br", "2a", 0.6749, 0, 0.1333], ["Br", "2a", 0.8363, 0, 0.8749], ["Br", "4b", 0.0877, 0.26, 0.8675], ["Br", "4b", 0.2492, 0.2615, 0.3702], ["Br", "4b", 0.4042, 0.237, 0.12], ["Br", "4b", 0.4042, 0.2349, 0.6257]], "relaxed_in": "r²SCAN+rVV10", "before_relaxation": {"source": "a calculated one from the Alexandria database", "space_group": "Cm", "cell": {"a": 15.179, "b": 8.466, "c": 13.413, "beta": 90.78}, "sites": [["Pb", "2a", 0, 0, 0], ["Pb", "4b", 0.0883, 0.2486, 0.4964], ["Ge", "2a", 0.3474, 0, 0.5156], ["Ge", "2a", 0.5162, 0, 0.7744], ["Ge", "2a", 0.8177, 0, 0.267], ["Ge", "4b", 0.2646, 0.2396, 0.0073], ["Br", "2a", 0.0107, 0, 0.3679], ["Br", "2a", 0.1884, 0, 0.1196], ["Br", "2a", 0.1927, 0, 0.6229], ["Br", "2a", 0.3307, 0, 0.8934], ["Br", "2a", 0.4991, 0, 0.3752], ["Br", "2a", 0.6532, 0, 0.6559], ["Br", "2a", 0.6875, 0, 0.1367], ["Br", "2a", 0.8357, 0, 0.8839], ["Br", "4b", 0.0872, 0.2628, 0.878], ["Br", "4b", 0.2553, 0.265, 0.3755], ["Br", "4b", 0.4044, 0.2485, 0.124], ["Br", "4b", 0.4184, 0.2255, 0.6254]]}}, "notes_on_the_results": {"notes": ["DFT reaches this structure both by itself and after a learned potential has taken the relaxation's first steps. No distortion of lower symmetry was looked for, except any that an order of spins or orbitals brings, so the crystal may be unstable against one.", "Through its 6 Br, Pb1 shares edges with 5 Ge, and corners with 2 Ge. Through its 6 Br, Pb2 shares edges with 2 Pb and 3 Ge, and corners with 2 Ge. Through its 6 Br, each Ge shares edges with 1 to 4 Pb and 1 to 3 Ge, and corners with 0 to 4 Pb and 2 to 4 Ge (Ge–Br–Ge 126 to 137°).", "The strongest bonds, judged by their lengths, form layers, and the shortest contact between those is Ge–Br at 3.02 Å.", "No moments survive from a start with parallel spins.", "The band gap is direct, at Γ. The valence bands are as high at a point near k = (0, 0.25, 0), to within 0.01 eV. Here k is in the reciprocal axes of the conventional cell."]}, "run_times": {"relaxation_and_ground_state": ["The learned potential PET-MAD, first guess at the structure, which DFT may not use (24 atoms): 16 s on 4 vCPUs (AMD EPYC).", "r²SCAN+rVV10 single point, 2 runs (24 atoms, 18 k-points, spin-polarised): 28 to 29 s each on 16 vCPUs (Intel Xeon).", "r²SCAN+rVV10 single point (24 atoms, 9 k-points): 1.8 min on 4 vCPUs (Intel Xeon).", "r²SCAN+rVV10 relaxation, 3 runs (24 atoms): from 20 s (9 k-points, 7 steps) to 47 s (18 k-points, 10 steps) on 16 vCPUs (Intel Xeon), summing to 92 s.", "r²SCAN+rVV10 single point with band energies, 2 runs (24 atoms, 18 k-points): 19 s (bands at 6 k-points) and 47 s (bands at 59 k-points) on 16 vCPUs (Intel Xeon).", "r²SCAN+rVV10+SOC single point with band energies, 2 runs (24 atoms, 9 k-points): 20 s (with a search for the band edges over many further k-points) and 41 s (bands at 12 k-points) on 16 vCPUs.", "Together these used 82 vCPU-minutes."]}}